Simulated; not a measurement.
{"step": "[CH3][N]1[Si]2[N]([CH3])[C]12[CH3]* → cyclo[C(CH3)N(CH3)SiN(CH3)]*", "face": "Ru(10-11)", "about": "Part of a network of reactions for the thermal atomic layer deposition of Ru on itself. The slab was cut from the crystal at rev-vdW-DF2's lattice (a = 2.711, c = 4.276 Å), and is 6.5 Å thick, with its lowest 50% of atoms held. In rev-vdW-DF2 its surface energy is 10% above that of the lowest face that was tried, (0001). In rev-vdW-DF2's tests of this slab with Cl, CO and an adatom, a finer k-mesh than the energies' moved an energy of adsorption by up to 0.02 eV (1.0%), a wider cell (where the site was the same) by 0.008 eV (0.4%), and more held layers by 0.09 eV (4.8%), where the percentages are of those energies' mean size.", "method": "Plane-wave PAW DFT in our DFT code. rev-vdW-DF2 made the structures and vibrations, from starts that learned potentials proposed, and r²SCAN+rVV10, optB88-vdW and RPBE are single points on those structures. optB88-vdW is close kin to rev-vdW-DF2, so their agreement shows little, and RPBE has no dispersion, so it binds large fragments too weakly. A star marks what is adsorbed. Each fragment is alone in its cell on a clean face, where a film that grows is crowded and rough. Energies are electronic, with no zero-point energy unless they say so. The slab is Ru56, with its lowest 28 atoms held, in a cell of 0.93 nm² by 25 Å, with a dipole correction. Its k-mesh is 2×2 shifted for structures and 3×3 for energies, which are extrapolated from a Gaussian smearing of 0.2 eV. Each energy had a search for lower electronic states. rev-vdW-DF2's also tested for a magnet, and the other methods have spin only where it found one. Wavenumbers are with the slab held still, so by the reduced mass the stretch of a bond to one of its atoms is too low, by up to about half where that atom is much the lighter. Reactants and products are each at their lowest found, and apart, from runs that aren't among those timed here. Atoms count as bonded within 1.22 times the sum of their covalent radii plus 0.1 Å, and hollows of different stacking aren't told apart.", "search": "The learned potential PET-MAD began 18 scans and 40 guesses with the bonds half made, and refined the lowest, which it also tried at 24 other places. Another learned potential climbed from 32 copies of the lowest tops. A second search began from a low pose of [CH3][N]1[Si]2[N]([CH3])[C]12[CH3]* that DFT had relaxed. DFT tried 3 of the lowest paths, and a lower one may exist. Moves between sites and conformers are taken to be faster than the step. One calculator jumped between all these structures, which is the likely cause of any warning on its trajectory's energy.", "known_errors": ["Against 15 barriers of small molecules on Ru, Rh, Ir and NiAl, derived from measurements (three are those of functionals that match molecular beams, one of them RPBE), the mean absolute error was 0.41 eV (46% of the mean size) in rev-vdW-DF2, 0.50 (55%) in r²SCAN+rVV10, 0.35 (39%) in optB88-vdW and 0.16 (18%) in RPBE. On average rev-vdW-DF2 put the 7 from the gas 0.56 eV (77%) too low, the 5 splittings on the surface 0.29 eV (31%) too low and the 3 recombinations 0.28 eV (22%) too high. In rev-vdW-DF2, 29 differences between them of over 0.2 eV (0.87 on average) were 58% off, and 86% had the right sign. So rev-vdW-DF2 missed our pass mark (0.2 eV and 25%, with differences under 50% off and 85% right in sign). RPBE met it. Trends between faces are barely tested. No measured case had a halogen, a precursor or a large ligand, or was on Mo or a silicide.", "A random 162 steps were searched again on PET-MAD alone, about three times as hard and from another seed. In rev-vdW-DF2 its top was over 0.1 eV lower (about 14% of a typical barrier) in 24, and that much higher in 11. Only 10 of the lower ones were converged saddles that lead to the products, and those were at most 0.5 eV lower.", "As a test of the program alone, VASP made r²SCAN+rVV10 single points on the same structures for 1099 steps of smaller fragments without spin. Its barriers differed from our DFT code's by a mean 0.004 eV (0.6% of their mean size), and by at most 0.03."], "top_above_the_reactants_eV": {"rev-vdW-DF2": 0.17, "r²SCAN+rVV10": 0.18, "optB88-vdW": 0.18, "RPBE": 0.16, "range": "0.02 eV, 12% of their mean size (0.01 eV without RPBE)"}, "reaction_energy_eV": {"rev-vdW-DF2": 0.0, "r²SCAN+rVV10": 0.0, "optB88-vdW": 0.0, "RPBE": 0.0, "range": "0.00 eV, of values near zero (0.00 eV without RPBE)", "signs": "too near zero to tell"}, "rates": {"about": "By transition-state theory, at kT/h over the highest in free energy of the top and the two sides, with no tunnelling, diffusion or count of equivalent paths. Where two fragments meet, a constant is per site, and is to be multiplied by both coverages. The adsorbate's atoms vibrate harmonically on a rigid slab, with imaginary modes and those under 50 cm⁻¹ raised to that, which understates the entropy of what is loosely bound.", "°C": [200, 300, 400], "forward": {"rev-vdW-DF2_zero_point_change_to_the_top_eV": -0.03, "rev-vdW-DF2_prefactor_over_the_top_at_300_°C_per_s": "8.8e+12", "log10_rate_constant_per_s": {"rev-vdW-DF2": [11.4, 11.7, 11.9], "r²SCAN+rVV10": [11.3, 11.6, 11.8], "optB88-vdW": [11.2, 11.6, 11.8], "RPBE": [11.5, 11.7], "range_without_RPBE": [0.2, 0.1, 0.1]}}, "backward": {"rev-vdW-DF2_zero_point_change_to_the_top_eV": -0.03, "rev-vdW-DF2_prefactor_over_the_top_at_300_°C_per_s": "8.6e+12", "log10_rate_constant_per_s": {"rev-vdW-DF2": [11.4, 11.7, 11.9], "r²SCAN+rVV10": [11.3, 11.6, 11.8], "optB88-vdW": [11.2, 11.6, 11.8], "RPBE": [11.5, 11.8], "range_without_RPBE": [0.2, 0.1, 0.1]}}}, "in_rev-vdW-DF2": {"apart": {"[CH3][N]1[Si]2[N]([CH3])[C]12[CH3]*": "N to 1 Ru (×2); Si to 4 Ru; C to 1 Ru", "cyclo[C(CH3)N(CH3)SiN(CH3)]*": "C to 1 Ru; N to 1 Ru (×2); Si to 4 Ru"}, "along_the_path": {"before": {"eV_against_the_top_on_the_structures_mesh": -0.17, "parting_Si6–C12_Å": 2.5, "bonded": "N to 1 Ru (×2); Si to 4 Ru; C to 1 Ru"}, "top": {"eV_against_the_top_on_the_structures_mesh": 0.0, "parting_Si6–C12_Å": 2.62, "bonded": "N to 1 Ru (×2); Si to 4 Ru; C to 1 Ru"}, "after": {"eV_against_the_top_on_the_structures_mesh": -0.65, "parting_Si6–C12_Å": 2.83, "bonded": "N to 1 Ru; Si to 4 Ru; N to 2 Ru; C to 1 Ru"}}, "at_the_top": {"bonds_to_the_slab_Å": {"N5–Ru(s)": [2.17], "Si6–Ru(s)": [2.4, 2.42, 2.48, 2.51], "N7–Ru(s)": [2.07], "C12–Ru(s)": [2.14]}, "own_bonds_Å": {"C1–N5": 1.47, "N5–Si6": 1.86, "Si6–N7": 2.24, "N7–C8": 1.47, "N5–C12": 1.48, "N7–C12": 1.45, "C12–C13": 1.51}, "bader_charge_e": -0.02, "bader_charges_e": {"C1": 0.32, "N5": -1.26, "Si6": 1.05, "N7": -1.07, "C8": 0.32, "C12": 0.45, "C13": 0.02}, "work_function_eV": {"clean": 5.2, "with_it": 3.96}, "d_band_centre_of_the_bonded_atoms_when_clean_eV": -1.38, "largest_move_of_a_slab_atom_Å": 0.1, "wavenumbers_cm-1": "281i 86 119 132 158 212 218 224 243 256 276 287 306 323 342 439 487 575 635 726 808 1003 1013 1068 1076 1087 1109 1128 1133 1202 1346 1380 1387 1410 1414 1418 1426 1433 1438 2889 2895 2900 2948 2963 2998 2999 3010 3030", "structure_Å": "C1 0.00 0.00 2.84; H2 0.90 0.62 2.68; H3 -0.88 0.62 2.65; H4 -0.01 -0.35 3.89; N5 -0.03 -1.13 1.91; Si6 -1.51 -2.12 1.38; N7 0.29 -3.39 1.75; C8 0.21 -4.41 2.81; H9 -0.52 -5.17 2.49; H10 1.18 -4.91 2.98; H11 -0.13 -3.96 3.76; C12 1.04 -2.16 1.96; C13 1.98 -2.11 3.14; H14 2.73 -2.91 3.05; H15 1.46 -2.23 4.11; H16 2.53 -1.16 3.15; Ru(s) -0.22 -0.72 -0.21; Ru(s) -0.22 -3.52 -0.25; Ru(s) -2.97 -0.72 0.04; Ru(s) -2.95 -3.51 0.07; Ru(s) 2.03 -2.10 0.07"}}, "notes": ["Past the top further bonds part, to give SiN(C(CH3)(NCH3))(CH3)*, so the path doesn't end at the equation's products, and any backward rate follows only from detailed balance."], "run_times": ["a search for a fragment's poses with the learned potential PET-MAD (72 atoms): 1,927 s on 16 vCPUs (Intel Xeon).", "a search for a step's saddles with the learned potential PET-MAD, 2 runs (72 atoms): 1,833 to 2,641 s each on 16 vCPUs (AMD EPYC, Intel Xeon).", "rev-vdW-DF2 search for a saddle and its ends in our DFT code, with the learned potential PET-MAD choosing the steps, 3 runs (72 atoms): 222 to 1,489 s each on 16 vCPUs (AMD EPYC, Intel Xeon).", "rev-vdW-DF2 relaxation of a slab in our DFT code (56 atoms): 27 s on 16 vCPUs (AMD EPYC).", "rev-vdW-DF2 single point on a slab in our DFT code, with a search for lower electronic states, 3 runs (56 to 72 atoms): 19 to 386 s each on 16 vCPUs (AMD EPYC).", "r²SCAN+rVV10 single point on a slab in our DFT code, with a search for lower electronic states, 2 runs (56 to 72 atoms): 107 to 226 s each on 16 vCPUs (AMD EPYC).", "optB88-vdW single point on a slab in our DFT code, with a search for lower electronic states, 2 runs (56 to 72 atoms): 49 to 68 s each on 16 vCPUs (AMD EPYC, Intel Xeon).", "RPBE single point on a slab in our DFT code, with a search for lower electronic states, 2 runs (56 to 72 atoms): 29 to 55 s each on 16 vCPUs (AMD EPYC).", "searches for saddles and their ends with a learned potential, and not DFT (72 atoms): 29 s on one shared H100.", "rev-vdW-DF2 force constants of an adsorbate by finite differences in our DFT code, 3 runs (72 atoms): 522 to 864 s each on 16 vCPUs (AMD EPYC, Intel Xeon)."]}